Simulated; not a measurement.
{"formula": "BaAg4In6", "space_group": "P-6m2", "property": "barrier to an atom's migration", "of": {"atom": "Ba", "mechanism": "vacancy", "path": "the easiest"}, "method": {"name": "r²SCAN in a supercell, on paths from nudged elastic bands in the learned potential PET-MAD", "program": "The DFT code, with UPET 0.3.1 and ASE 3.30 for the paths", "known_error": ""}, "notes": ["The barrier is the least energy, above the lowest form of one isolated vacancy, at which the hops that were found join into an endless path. The energy to make the vacancy, its binding to other defects, and zero-point motion are left out.", "The supercell has 66 atoms and repeats every 12.4 Å, with the crystal's lattice held. The vacancy is neutral, since the crystal is a metal.", "The potential's own figures and the size corrections come from structures that the learned potential PET-MAD relaxed and DFT didn't. The potential was trained on r²SCAN.", "Each energy has its own size correction, for the strain between the defect and its periodic copies, which the potential finds in a cell of 264 atoms.", "The search follows a limited number of forms and hops, and can miss a lower path.", "Fixed settings of the search for hops, unless a run says otherwise: BFGS relaxes the defect's forms to 0.015 eV/Å or for 150 steps, whichever comes first. Each hop is first relaxed halfway along, in up to 5 of the roomiest ways past the atoms in between. Only hops that may bear on a barrier, and a few more, get a band, by one of those ways. Another way gets one only if its middle lies below that band's top, so a lower way can be missed. A band starts with 5 to 9 images between its ends, and has springs of 1 eV/Å² and the improved tangent. FIRE moves it to 0.3 eV/Å or for 25 steps, and then, with its top image climbing and looser limits for the others, to 0.04 eV/Å or for 80 steps. A band that passes a resting place is split there. A top image that hasn't settled is then moved on its own, by BFGS. A hop is given up if its ends relax to other places, if over 0.12 eV/Å is left on its top image, or if an atom jumps over 2.2 Å between images. In a larger cell BFGS relaxes each form and saddle to 0.01 eV/Å or for 110 steps, with a saddle kept from moving along its unstable mode, or along its band if none is found. It counts as lost there if its fastest atom's distance to one of its 4 nearest neighbours changes by over 0.3 Å. Any band still running 120 minutes into the search is stopped, and so is any relaxation at 180 minutes.", "Fixed settings of the denser bands in PET-MAD: up to 12 hops that still have no saddle, and may decide the easiest path or the barrier that was asked for, get such bands from two starts, and keep the lower. Those have 7 to 35 images between their ends, whatever number the run has set, and springs of 5 eV/Å². FIRE moves them whole for up to 250 steps, and only then do their top images climb, by BFGS. They are given up 220 minutes into the search, and in this potential the search's other two limits on time are 180 minutes longer than usual.", "Fixed settings of DFT's correction of a hop: it takes up to 10 quasi-Newton steps, which start from the potential's force constants and move no atom over 0.2 Å. They end once the next is predicted to change the energy by under 0.02 eV, or 0.06 after the last that is allowed, and that change is added. A saddle whose first forces reach 0.15 eV/Å (rms) is also tested by a step off it, if any step is left."], "caution": "Some of these results are doubtful; see the notes after them.", "structure": {"cell": {"a": 8.06, "c": 4.681}, "sites": [["Ba", "1a", 0, 0, 0], ["Ag", "1c", "1/3", "2/3", 0], ["Ag", "3k", 0.7899, 0.2101, 0.5], ["In", "3j", 0.5362, 0.4638, 0], ["In", "3k", 0.2006, 0.7994, 0.5]], "relaxed_in": "r²SCAN", "starting_structure": "a calculated one from the Alexandria database"}, "values": {"barrier_eV": 2.78, "path_crosses_the_crystal": "along c", "hops_calculated_in_DFT": [{"between": "two Ba sites", "length_Å": 4.68, "direction": "along c", "saddle_above_the_lowest_form_eV": 2.78}], "neighbours_of_the_moving_atom": {"at_the_limiting_saddle": "3 Ag at 3.16 Å and 3 In at 3.19 Å", "nearest_other_atom_there": "In at 4.64 Å", "nearest_Ag_there_had_they_not_moved": "2.93 Å", "nearest_Ag_when_it_is_on_its_lattice_site": "6 at 3.75 Å"}, "size_correction_in_the_barrier_eV": -0.1, "by_the_learned_potential_alone": {"barrier_eV": 2.87, "energies_along_the_limiting_hop_without_size_correction_eV": [0.0, 0.26, 1.05, 2.06, 2.76, 2.97, 2.71, 1.99, 1.0, 0.26, 0.0], "limiting_hop_bows_by_Å": 0.0}}, "ground_state": {"method": "r²SCAN", "program": "dft", "energy_above_hull_meV_per_atom": 21, "magnetic_order": "none"}, "notes_on_the_results": {"notes": ["For the vacancy, DFT's energy is that of a structure which the potential relaxed and DFT didn't, since DFT's forces on it were already small. Only hops between Ba's own sites were tried, though in an alloy a path through another element's may be lower.", "On the potential's vacancy and saddle, r²SCAN found forces of 0.04 eV/Å (rms). Relaxing the saddle in r²SCAN moved atoms by up to 0.03 Å. That took 1 step for the saddle.", "Of 3 candidate hops, the potential has a finished band for 2. With no correction for the cell's size, it has the limiting hop's top at 2.97 eV. The lowest hop that this calculation left to the potential is one of 8.06 Å along a, with its top at 3.70 eV. Those with no finished band include one of 9.32 Å along ⟨101⟩, whose roughly relaxed middle lies at 4.32 eV.", "Joining hops into one network in all three directions takes 3.54 eV without a size correction, by a calculation that rests partly on structures which only the potential relaxed.", "In the supercell the potential has 2.97 eV for the saddle that limits its own easiest path, and on the same structures, with no atom moved, a second potential, PET-OMat, has 2.95 eV."]}, "run_times": {"this_property": ["The learned potential PET-MAD, relaxations and nudged elastic bands for a vacancy's hops, then single points of the smaller cell in PET-OMat (65 atoms, at least 2 paths, minima and saddles relaxed again with 263 atoms): 31 min on 16 vCPUs (AMD EPYC).", "The learned potential PET-MAD, finite-difference Hessian to precondition DFT's steps, 2 runs (65 atoms): 56 to 57 s each on 4 vCPUs (AMD EPYC).", "r²SCAN single point, 3 runs (65 atoms, 50 k-points): 63 to 72 s each on 16 vCPUs (AMD EPYC), summing to 3.3 min.", "Together these used 9.4 vCPU-hours."]}}